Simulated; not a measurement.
{"film": "amorphous Ga–Zn oxide (Ga:Zn = 5:1)", "defect": "one H in an oxygen vacancy", "method": "Plane-wave PAW DFT in VASP 6.6.1, with the potentials In_d, Ga_d_GW, Zn, O and H, at 450 eV, in a periodic amorphous cell of about 72 metal atoms, made self-consistent at the one k-point (¼, ¼, ¼). Each run begins with a rough one in PBEsol, which in a charged cell gives a BRMIX warning, as it starts from neutral atoms. Every run is a single point at a structure that r²SCAN relaxed in our DFT code, in a cell that a learned potential had quenched. A defect's structure is a minimum from a search about one site. It needn't be the lowest there, nor its charge the stable one. The cell has one defect for about 100 O, and a uniform background cancels any charge. Its O are matched to the perfect film's by the least movement, which also names any vacant site, and a distance from the defect is from the nearest of that site and its H. r²SCAN and LAK are meta-GGAs, and HSE06 is a screened hybrid. A shift is a core electron's binding energy, as XPS sees it, less its element's mean in the perfect cell. An initial-state shift has no hole, and is that of the depth of r²SCAN's 1s level, for the metals too. A shift with the hole comes from the cost in total energy of taking an electron from one atom's O 1s, In 3d, Ga 2p or Zn 2p shell and out of the cell, while the valence electrons relax, without spin, and the atoms and the other core electrons are held. That cost less the 1s level's depth is set against its mean over eight O, or two atoms of that metal, drawn at random from the perfect cell, and the difference is added to the initial-state shift. A defect's cell is aligned with the perfect one on the levels of the half of the atoms that lie furthest from the defect. The atoms described are any hydroxyl's O, the nearest metal to any H on metal and, where electrons are trapped, the nearby metal or pair of metals whose spheres gain most s electrons in r²SCAN. Beside an H, those must also match the metals that hold the electrons in our DFT code. If that leaves no O or no metal, the most changed one is added, which is that within 4 Å whose 1s level the defect moves most, up or down. In, Ga and Zn count as bonded to O within 2.65, 2.35 and 2.5 Å, and to H within 2.45, 2.2 and 2.25, and H to O within 1.3.", "film's_making": "The film is modelled by 8 cubic, periodic and stoichiometric cells of 174 atoms, with no surface and no hydrogen of their own. A learned potential cooled each from a melt, at 10 K/ps from 1,900 to 700 K, at no pressure. r²SCAN relaxed the cells to zero pressure, though a cube keeps a shear stress of about 1 GPa, and aged them: it put a vacancy (neutral, and +2) or a proton at each O, or a hydride beside each metal atom, relaxed, undid that and relaxed again, and kept any form that was over 0.04 eV lower with no O–O or metal–metal bond. A wider search can still find lower ones. A sputtered or ALD film isn't made so, and its structure may differ.", "known_errors": "An initial-state shift can have the wrong sign beside a defect: in our first 450 or so defects, r²SCAN's hole added 0.4 to 1.0 eV at a hydroxyl, and took 0.3 to 1.0 eV from a metal with trapped electrons, 0.2 ± 0.1 from a hydride's metal and 0.1 ± 0.2 from an O beside a vacancy. Beside a charged defect that was alone, with no free carriers, the shifts would be roughly 0.2 eV higher for each positive charge and lower for each negative one, which can be 100% of them, and that isn't added. The few drawn atoms leave the zero of the shifts with a hole unsure by about 0.04 eV, or 8% of a shift of 0.5 eV. In five defects' cells, a cutoff of 600 eV or four k-points moved r²SCAN's shifts by at most 0.01 eV, or 2% of their mean size. Between gases, such shifts were within about 5% of those of PySCF with all electrons, though each metal had only two or three gases. No larger cell was tried, and no second code has repeated a film.", "lab_check": "Against hydroxyls' measured O 1s shifts in eight crystalline hydroxides and oxyhydroxides, r²SCAN's were 14% (0.16 eV) off on average, mostly too small, which passes our bar of 25%. LAK's and HSE06's were 12% off. In amorphous InGaZnO₄, ZnGa₂O₄ and ZnAl₂O₄, seven separations of O 1s from a metal's line, less the same in that metal's own oxide, were 92% (0.23 eV) off in r²SCAN, which misses that bar, though the sources themselves scatter by 0.1 to 0.3 eV. The shifts of metal–metal bonds in GaSe and InSe had the right sign and were 33% too small, but are too few for a test. No shift at a vacancy or a hydride was checked.", "series": "XPS shifts: single H atoms in oxygen vacancies in amorphous Ga–Zn oxide (Ga:Zn = 5:1)", "cell": {"name": "cell 5, site 72", "atoms_with_no_defect": "Ga60 Zn12 O102", "side_Å": 12.83, "film's_density_g/cm³": 5.2}, "charge": "−1", "hydrogen_is": "H on metal", "metals_about_the_vacant_site_in_the_perfect_film": "Ga3", "atoms_within_4_Å_of_the_defect_or_described_below,_by_their_numbers_in_this_cell,_xyz_in_Å": "the vacant site: -0.29 0.78 -1.13; H 173: 0.00 0.00 0.00; Ga 39: 1.44 0.28 -0.46; Ga 25: -0.52 0.46 -2.86; Ga 53: -1.41 2.11 -1.45; O 76: -0.14 -1.27 -2.56; O 135: 2.40 -0.55 0.86; Ga 48: 1.22 -0.99 2.20; O 152: 1.91 2.15 -0.34; O 142: -2.37 -0.75 1.45; O 126: 0.30 -2.43 1.55; O 158: -3.14 1.50 -1.17; O 83: -0.05 0.09 2.96; O 149: 2.45 -0.12 -1.95; O 116: -1.30 3.55 -0.23; Ga 15: -1.54 -2.36 1.30; O 109: 0.84 1.19 -4.07; O 130: -1.35 3.30 -2.94; O 165: -2.02 0.64 -4.01; O 75: 0.17 2.70 2.09; Ga 7: -1.89 0.47 2.88; Zn 64: -3.49 0.55 0.46; Ga 30: 2.50 0.99 -3.38; O 143: -2.67 1.82 1.83; Ga 32: 1.49 3.29 1.04; O 136: -2.11 -3.22 -0.22; Ga 10: -1.57 3.24 1.62", "about_this_form": ["Its H is bonded as at charge +1, and metals nearby trap the two further electrons. Except in Ga-rich films with no In, such forms nearly always lie over their site's form at +1 in HSE06, even with the Fermi level at the conduction edge."], "atoms": [{"line": "O 1s of atom 135", "is": "the most changed O within 4 Å", "neighbours_(and_how_many_O_each_metal_has)": "Ga at 1.84 Å (4 O), Ga at 1.84 Å (3 O), Zn at 1.89 Å (4 O)", "from_the_defect_Å": 2.61, "in_the_perfect_film": "Ga at 1.81 Å (4 O), Ga at 1.84 Å (4 O), Zn at 1.98 Å (4 O)", "moved_from_there_Å": 0.41, "initial-state_shift_in_r²SCAN_eV": -0.39, "of_which_the_change_from_the_perfect_film_eV": -0.69, "shift_with_the_hole_eV": {"r²SCAN": -0.3, "LAK": -0.32, "HSE06": -0.34}}, {"line": "Ga 2p of atom 39", "is": "the nearest metal to an H on metal", "neighbours": "O at 1.84, 1.84 and 1.94 Å; H at 1.54 Å; nearest metal Ga at 2.96 Å", "from_the_defect_Å": 1.54, "in_the_perfect_film": "O at 1.81, 1.84, 1.84 and 1.87 Å; nearest metal Ga at 2.99 Å", "moved_from_there_Å": 0.34, "initial-state_shift_in_r²SCAN_eV": -0.29, "of_which_the_change_from_the_perfect_film_eV": -0.34, "shift_with_the_hole_eV": {"r²SCAN": -0.39, "LAK": -0.46, "HSE06": -0.43}}, {"line": "Ga 2p of atom 53", "is": "a metal with a share of the trapped electrons", "neighbours": "O at 1.86, 1.89 and 1.90 Å; nearest metal Ga at 2.35 Å", "from_the_defect_Å": 1.77, "in_the_perfect_film": "O at 1.81, 1.82, 1.84 and 1.88 Å; nearest metal Ga at 2.93 Å", "moved_from_there_Å": 0.36, "s_electrons_gained_in_r²SCAN": 0.12, "initial-state_shift_in_r²SCAN_eV": -0.49, "of_which_the_change_from_the_perfect_film_eV": -0.18, "shift_with_the_hole_eV": {"r²SCAN": -0.9, "LAK": -0.98, "HSE06": -0.96}}, {"line": "Ga 2p of atom 25", "is": "a metal with a share of the trapped electrons", "neighbours": "O at 1.80, 1.90 and 1.96 Å; nearest metal Ga at 2.35 Å", "from_the_defect_Å": 1.77, "in_the_perfect_film": "O at 1.78, 1.85, 1.90 and 1.90 Å; nearest metal Ga at 2.93 Å", "moved_from_there_Å": 0.3, "s_electrons_gained_in_r²SCAN": 0.11, "initial-state_shift_in_r²SCAN_eV": -0.52, "of_which_the_change_from_the_perfect_film_eV": -0.34, "shift_with_the_hole_eV": {"r²SCAN": -0.94, "LAK": -1.01, "HSE06": -1.0}}], "other_atoms_within_4_Å": {"columns": "the atom (and its neighbours), its distance from the defect in Å, its initial-state shift in r²SCAN, and the change in that from the perfect film, in eV", "rows": ["O 76 (Ga2) 2.50 -0.99 -0.02", "Ga 48 (4 O) 2.70 -0.37 -0.36", "O 152 (Ga3) 2.71 0.25 0.02", "O 142 (Ga2Zn) 2.87 -0.38 -0.18", "O 126 (Ga3) 2.90 0.12 -0.26", "O 158 (Ga2Zn) 2.94 -0.76 -0.27", "O 83 (Ga3) 2.96 -0.17 -0.58", "O 149 (Ga2Zn) 3.00 -0.13 -0.07", "O 116 (Ga3) 3.08 0.14 0.17", "Ga 15 (4 O) 3.10 -0.24 -0.06", "O 109 (Ga3) 3.17 0.12 -0.20", "O 130 (Ga2Zn) 3.28 -0.49 -0.11", "O 165 (Ga3) 3.36 -0.40 -0.41", "O 75 (Ga3) 3.42 0.03 0.11", "Ga 7 (5 O, was 4 O) 3.47 -0.20 -0.22", "Zn 64 (4 O, was 5 O) 3.56 0.09 -0.09", "Ga 30 (4 O) 3.59 -0.06 -0.10", "O 143 (Ga2Zn) 3.71 -0.30 -0.01", "Ga 32 (4 O) 3.76 -0.01 0.14", "O 136 (Ga2Zn) 3.86 0.01 -0.09", "Ga 10 (4 O, was 5 O) 3.91 -0.02 -0.04"]}, "initial-state_shifts_in_r²SCAN_of_the_cell's_101_O": {"mean_change_from_the_perfect_film_of_the_15_within_4_Å_eV": -0.17, "greatest_eV": {"here": 0.82, "at_the_same_sites_in_the_perfect_film": 0.77}, "number_over_+0.8_eV": {"here": 1, "at_the_same_sites_in_the_perfect_film": 0}}, "rough_addition_to_the_shifts_beside_the_defect_if_it_were_alone,_with_no_background_or_free_carriers,_as_a_point_charge_in_the_film's_calculated_static_permittivity_eV": -0.24, "mean_seconds_for_one_hole_on_16_vCPUs,_with_the_last_two_starting_from_r²SCAN's_orbitals": {"the start in PBEsol": 309, "r²SCAN": 313, "LAK": 315, "HSE06": 2878}, "run_times": ["r²SCAN ground state, with core levels and field gradients, in VASP, 2 runs (174 atoms): 496 to 635 s each on 16 vCPUs (AMD EPYC, Intel Xeon).", "single points with a core hole in r²SCAN, then LAK, then HSE06, in VASP, 4 runs (174 atoms): 3,268 to 4,082 s each on 16 vCPUs (AMD EPYC).", "LAK ground state, with core levels and field gradients, in VASP (174 atoms): 567 s on 16 vCPUs (Intel Xeon).", "HSE06 ground state, with core levels and field gradients, in VASP (174 atoms): 4,086 s on 16 vCPUs (AMD EPYC)."]}